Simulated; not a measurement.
{"formula": "C8H7N5O2", "space_group": "P-1", "property": "effective masses", "method": {"name": "r²SCAN+rVV10 without spin–orbit coupling or phonons, as the bare bands' conductivity masses, averaged over each edge's carriers at 300 K", "program": "The DFT code and BoltzTraP2 26.3.1"}, "notes": ["A carrier's mass is the harmonic mean over directions.", "The distance to the next band is the least at one k-point, among the states within 0.1 eV of the edge.", "Values are capped at 50 mₑ. A heavier mass is only rough, and the interpolation's noise can make it far too light.", "Coordinates of k are in the reciprocal axes of the conventional cell.", "The remaining notes are on the crystal's structure and ground state.", "In a crystal of molecules, the gap in r²SCAN+rVV10 was typically 35 to 45% narrower than by G₀W₀ in our tests."], "values": {"electron_mass_mₑ": 8.0, "electron_masses_by_direction_mₑ": {"at 21° from the normal to the bc plane": 6.1, "at 14° from c": 7.0, "at 23° from b": 15}, "electron_density_of_states_mass_mₑ": 8.0, "effective_density_of_conduction_states_at_300_K_per_cm3": 5.6e+20, "conduction_bottom_at": "zone-boundary point k = (0, 0.5, 0.5)", "distance_to_the_next_conduction_band_eV": 0.14, "hole_mass_mₑ": 9.5, "hole_masses_by_direction_mₑ": {"at 6° from a": 4.4, "at 11° from c": 12, "at 2° from the normal to the ac plane": "over 50"}, "hole_density_of_states_mass_mₑ": 10, "effective_density_of_valence_states_at_300_K_per_cm3": 8e+20, "valence_top_at": "zone-boundary point k = (0, 0.5, 0)", "distance_to_the_next_valence_band_eV": 0.19}, "structure": {"cell": {"a": 6.863, "b": 6.977, "c": 10.273, "alpha": 77.51, "beta": 73.2, "gamma": 68.79}, "sites": [["C", "2i", 0.0964, 0.2059, 0.1796], ["C", "2i", 0.1989, 0.6774, 0.4945], ["C", "2i", 0.1928, 0.0814, 0.0667], ["C", "2i", 0.2074, 0.8723, 0.0875], ["C", "2i", 0.2695, 0.1737, 0.9359], ["C", "2i", 0.2984, 0.7564, 0.9789], ["C", "2i", 0.3609, 0.0591, 0.8267], ["C", "2i", 0.3746, 0.8513, 0.8503], ["H", "2i", 0.1155, 0.8008, 0.4254], ["H", "2i", 0.1466, 0.7998, 0.1879], ["H", "2i", 0.2239, 0.5261, 0.4686], ["H", "2i", 0.2553, 0.336, 0.9197], ["H", "2i", 0.3521, 0.6943, 0.4913], ["H", "2i", 0.3077, 0.5955, 0.9946], ["H", "2i", 0.4188, 0.1285, 0.7247], ["O", "2i", 0.4382, 0.1943, 0.3728], ["O", "2i", 0.4553, 0.5543, 0.7538], ["N", "2i", -0.0116, 0.1454, 0.3029], ["N", "2i", -0.0021, 0.4624, 0.2917], ["N", "2i", 0.0681, 0.6915, 0.6328], ["N", "2i", 0.1032, 0.3994, 0.1721], ["N", "2i", 0.4705, 0.7291, 0.7361]], "relaxed_in": "r²SCAN+rVV10", "starting_structure": "a measured one from the Crystallography Open Database"}, "ground_state": {"method": "r²SCAN+rVV10", "program": "dft", "energy_above_hull_meV_per_atom": 408, "magnetic_order": "none"}, "notes_on_the_results": {"notes": ["Holes, whose edge lies at the zone-boundary point k = (0, 0.5, 0): 4.39 mₑ at 6° from a, 12.4 at 11° from c and 120 at 2° from the normal to the ac plane, with a harmonic mean of 9.47. Their density-of-states mass, with all bands and valleys, is 10.1 mₑ. At the edge's own wavevector, the next band lies 0.24 eV lower. Among the states within 0.1 eV of the edge, that vertical distance falls to about 0.19 eV."], "on_the_method": {"known_error": "We have no test on crystals of molecules or on bands as narrow as its electrons' and holes', whose masses depend strongly on the functional, and whose real carriers often hop as small polarons."}}, "run_times": {"this_property": ["r²SCAN+rVV10 single point with band energies, 6 runs (44 atoms, 24 k-points): from 11 s (bands at 2 k-points) to 75 s (bands at 320 k-points) on 16 vCPUs, summing to 3.2 min.", "BoltzTraP2, band interpolation and Boltzmann transport (44 atoms, 5 bands, 592 irreducible k-points): 6 s on 4 vCPUs (AMD EPYC).", "Together these used 52 vCPU-minutes."]}}